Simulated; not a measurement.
{"film": "borophosphosilicate glass with three B and two P to 14 Si", "guest": "Sn", "method": "Plane-wave PAW DFT in our DFT code, at Γ, in fixed periodic cells with one added atom of the guest. Many starts were proposed by a learned potential, and r²SCAN found every structure here, with a cutoff of 330 eV, coarse grids and a held total spin. Energies are single points at those structures, with a free spin and the program's search for lower electronic states, in r²SCAN, r²SCAN+rVV10 and PBEsol at 570 eV, and in HSE06 and DD-PBE0 at 510 eV. (The cutoffs are smooth, and the program's warnings quote their upper ends, 10% higher.) Another method may prefer another site, spin or path than r²SCAN's. DD-PBE0 is PBE0 with 1/ε∞ of exact exchange, here 0.46. A full shell with a wide gap was tested for a magnetic state only in r²SCAN. There is no spin–orbit coupling, and no thermal or zero-point term. A cell's highest filled and lowest empty Kohn–Sham levels are given where they lie at the guest, shifted for its images, which can put them outside the gap.", "cells": "The film is modelled by 5 periodic cells, with no surface, which were chosen from 12 for a low energy and a wide gap. Each was built from chosen groups, with no dangling bond, by Wooten, Winer and Weaire's bond switching on our own rough springs, at a chosen 2.18 g/cm³, so its chemistry is assumed, and a deposited film has more defects. The learned potential PET-MAD-S 1.6 then relaxed each, with or without a brief anneal, and kept whichever of 40 or more local disturbances lowered it, and r²SCAN+rVV10 relaxed it to zero stress. This record uses 2 of them.", "check_against_measurements": "We found no measured energy of solution or charge level to check these against. Ten ions' bonds in silica, two silicate glasses and As₂Se₃ were a mean of 3.7% from those in X-ray absorption, and mostly too long, which missed our mark of 3%. The measured ions have compensating charges nearby, which these lack, and six are in a glass of another composition.", "known_errors": "Cells scatter by a median 0.14 eV, and in 10 trials another seed's first search moved the stablest energy by a mean of 0.15 eV (each about 6% of a typical one), and at worst by 0.65 eV. In cells four times as large, 9 energies at charge +1 moved by a mean of 0.02 eV (about 1%), 16 at +2 by 0.10 eV (2%), and 10 at higher charges by 0.25 eV (5%), and at worst by 0.53 eV. About a tenth of charged sites have a potential that is centred away from the guest, and can be further off. VASP's r²SCAN, at the same structures, differed from 21 energies of solution by a mean of 0.04 eV (1.5%). A search twice as hard found a site over 0.1 eV lower for 16 of 81 charges, and ended that much higher for 3. Real films have rarer and deeper sites, and other defects, than a few small cells do, and their density may differ.", "film_alone": {"atoms_in_a_cell": {"Si": 28, "B": 6, "P": 4, "O": 75}, "density_g_per_cm3": 2.26, "r²SCAN_permittivity_at_Γ_as_a_median_of_three_cells": {"static": 3.95, "optical": 2.19}, "gap_at_Γ_eV": {"r²SCAN": 5.89, "r²SCAN+rVV10": 5.76, "PBEsol": 5.25, "HSE06": 7.01, "DD-PBE0": 9.91}}, "definitions": "An energy of solution is that of moving one atom from its own crystal (white (β) Sn, relaxed in each semilocal method on a dense mesh), or from the vacuum, to the lowest site found in a cell. Any electrons go to or from the middle of that method's gap. A real contact sets another Fermi level, and each eV higher adds the charge × 1 eV, so a negative energy needn't mean that the metal dissolves. A charge is the whole cell's, and needn't be the guest's oxidation state. Its images are corrected by Kumagai and Oba's scheme. Charges from 0 to +3 were tried. A learned potential relaxed over 100 starts in a cell, in its voids and its bonds, and at each charge r²SCAN relaxed the lowest few and some others. The guest replaces no atom, so a slow reaction with the film could end lower. A charge has values only if r²SCAN leaves no loose electron, hole or spin in the film in at least half of the cells, though the film's own bonds may take up or give a pair of electrons. A level under 0 or over the gap lies in a band. Two of the film's atoms count as bonded up to 0.33 Å over their covalent radii's sum, unless both are Si, Ge, B or P and they share two or more N, O or C neighbours. A bond is listed as broken or made only if their distance also changes by over 0.5 Å, and a metal's contacts with metals, Si or Ge aren't listed.", "stablest_charge_at_mid-gap": {"r²SCAN": "0", "r²SCAN+rVV10": "0", "PBEsol": "0", "HSE06": "0", "DD-PBE0": "+2"}, "its_mean_energy_of_solution_eV": {"from_its_crystal": {"r²SCAN": 0.98, "r²SCAN+rVV10": 0.85, "PBEsol": 1.19}, "from_the_free_atom": {"r²SCAN": -2.14, "r²SCAN+rVV10": -2.54, "PBEsol": -2.38, "HSE06": -1.75, "DD-PBE0": -2.4}}, "references'_moments_μB": {"the_free_atom": 2.0}, "mean_charge_levels_over_the_valence_edge_eV": {"r²SCAN": {"+3/+2": -1.74, "+2/0": 2.58}, "r²SCAN+rVV10": {"+3/+2": -1.73, "+2/0": 2.57}, "PBEsol": {"+3/+2": -1.85, "+2/0": 2.35}, "HSE06": {"+3/+2": -1.05, "+2/0": 3.5}, "DD-PBE0": {"+3/+2": 0.7, "+2/0": 5.35}}, "methods_agree_on": {"the_stablest_charge": false, "the_sign_from_its_crystal": true, "the_sign_from_the_free_atom": true}, "by_charge": {"0": {"mean_from_its_crystal_eV": {"r²SCAN": 0.98, "r²SCAN+rVV10": 0.85, "PBEsol": 1.19}, "mean_from_the_free_atom_eV": {"r²SCAN": -2.14, "r²SCAN+rVV10": -2.54, "PBEsol": -2.38, "HSE06": -1.75, "DD-PBE0": -1.6}, "r²SCAN_lowest_sites": {"cell 1": {"from_its_crystal_eV": 1.28, "the_same_in_VASP_6.6.1_eV": 1.26, "film's_bonds_changed": {"broken": {"P–O": 1}}, "neighbours_Å": "O 1.99, O 2.04", "guest's_Bader_charge_e": 1.48, "cell's_moment_μB": 0, "highest_filled_level": {"over_the_film's_valence_edge_eV": 1.61, "share_on_the_guest": 0.04}, "lowest_empty_level": {"over_the_film's_valence_edge_eV": 4.3, "share_on_the_guest": 0.64}, "atoms_within_3.6_Å_of_the_guest_xyz": "O 1.52 -0.43 1.21; O 1.19 1.11 -1.22; O 0.73 3.14 0.25; P 1.52 2.65 -1.18; Si 2.25 0.02 2.55; O -0.99 -0.36 3.31; O -0.43 -0.73 -3.38; O -2.38 -1.72 -1.94; O -1.33 3.21 -0.84"}, "cell 2": {"from_its_crystal_eV": 0.69, "film's_bonds_changed": {"broken": {"P–O": 1}}, "neighbours_Å": "O 2.03, O 2.08, O 2.25", "guest's_Bader_charge_e": 1.49, "cell's_moment_μB": 0, "highest_filled_level": {"over_the_film's_valence_edge_eV": 1.85, "share_on_the_guest": 0.1}, "atoms_within_3.6_Å_of_the_guest_xyz": "O 1.23 0.50 -1.53; O -1.14 1.67 -0.48; O -1.01 -1.29 -1.55; O -2.84 -1.09 1.09; Si 1.90 -0.24 -2.73; P -0.39 -2.09 -2.64; P -0.96 3.05 -1.20; O 0.04 -1.60 3.05; O -1.31 0.66 3.12; O 0.67 3.17 -1.52; O 1.08 -1.71 -2.95"}}}, "+1": {"mean_from_its_crystal_eV": {"r²SCAN": 1.56, "r²SCAN+rVV10": 1.38, "PBEsol": 1.77}, "mean_from_the_free_atom_eV": {"r²SCAN": -1.56, "r²SCAN+rVV10": -2.01, "PBEsol": -1.8, "HSE06": -1.59, "DD-PBE0": -1.99}, "r²SCAN_lowest_sites": {"cell 1": {"from_its_crystal_eV": 1.58, "the_same_in_VASP_6.6.1_eV": 1.58, "charge_correction_in_that_eV": 0.41, "film's_bonds_changed": "none", "neighbours_Å": "O 2.28, O 2.44", "guest's_Bader_charge_e": 0.91, "cell's_moment_μB": 1.0, "guest's_Hirshfeld_moment_μB": 0.74, "highest_filled_level": {"over_the_film's_valence_edge_eV": 3.29, "share_on_the_guest": 0.66}, "lowest_empty_level": {"over_the_film's_valence_edge_eV": 4.91, "share_on_the_guest": 0.53}, "atoms_within_3.6_Å_of_the_guest_xyz": "O 0.80 -2.11 0.31; O -0.18 0.92 -2.25; O -1.43 -1.83 -1.64; O 0.94 1.84 2.15; O -1.40 2.42 1.42; Si 0.05 3.07 1.65; O 3.37 0.66 -0.73; O -2.44 -2.50 0.74"}, "cell 2": {"from_its_crystal_eV": 1.55, "charge_correction_in_that_eV": 0.41, "film's_bonds_changed": "none", "neighbours_Å": "O 2.25, O 2.29", "guest's_Bader_charge_e": 0.88, "cell's_moment_μB": 1.0, "guest's_Hirshfeld_moment_μB": 0.7, "highest_filled_level": {"over_the_film's_valence_edge_eV": 2.98, "share_on_the_guest": 0.65}, "lowest_empty_level": {"over_the_film's_valence_edge_eV": 4.67, "share_on_the_guest": 0.59}, "atoms_within_3.6_Å_of_the_guest_xyz": "O -0.20 2.02 -0.98; O -0.72 -1.00 -1.94; O 1.38 0.90 -2.49; O -2.48 -1.57 0.84; O 0.80 -1.66 2.46; P 0.54 2.18 -2.26; O -0.85 0.30 3.08; P -0.13 -1.95 -2.92"}}}, "+2": {"mean_from_its_crystal_eV": {"r²SCAN": 1.71, "r²SCAN+rVV10": 1.47, "PBEsol": 1.74}, "mean_from_the_free_atom_eV": {"r²SCAN": -1.42, "r²SCAN+rVV10": -1.92, "PBEsol": -1.83, "HSE06": -1.74, "DD-PBE0": -2.4}, "r²SCAN_lowest_sites": {"cell 1": {"from_its_crystal_eV": 1.75, "the_same_in_VASP_6.6.1_eV": 1.78, "charge_correction_in_that_eV": 1.6, "film's_bonds_changed": "none", "neighbours_Å": "O 2.18, O 2.23, O 2.36", "guest's_Bader_charge_e": 1.6, "cell's_moment_μB": 0, "lowest_empty_level": {"over_the_film's_valence_edge_eV": 2.64, "share_on_the_guest": 0.61}, "atoms_within_3.6_Å_of_the_guest_xyz": "O 1.22 -1.78 0.28; O 0.31 1.11 -1.91; O -0.99 -1.55 -1.48; O -1.94 -2.13 0.86; O -0.93 2.34 1.78; Si -1.59 -2.82 -0.56; O 1.49 1.72 2.47; P 1.08 -3.28 0.34; Si -0.35 -1.80 -3.00; P -0.15 2.27 -2.76; Si 0.57 2.94 1.96"}, "cell 2": {"from_its_crystal_eV": 1.66, "charge_correction_in_that_eV": 1.62, "film's_bonds_changed": "none", "neighbours_Å": "O 2.17, O 2.21, O 2.40", "guest's_Bader_charge_e": 1.57, "cell's_moment_μB": 0, "lowest_empty_level": {"over_the_film's_valence_edge_eV": 3.2, "share_on_the_guest": 0.56}, "atoms_within_3.6_Å_of_the_guest_xyz": "O -0.71 -0.81 -1.89; O -0.45 2.01 -0.79; O -2.25 -0.55 0.65; O 0.35 -1.20 2.66; O 1.25 1.27 -2.39; O -0.78 1.13 2.80; O -1.20 -2.89 0.42; P 0.32 2.46 -2.01; P -0.08 -1.66 -2.96; Si -2.64 -2.15 0.35"}}}, "+3": {"mean_from_its_crystal_eV": {"r²SCAN": 6.39, "r²SCAN+rVV10": 6.09, "PBEsol": 6.22}, "mean_from_the_free_atom_eV": {"r²SCAN": 3.27, "r²SCAN+rVV10": 2.7, "PBEsol": 2.65, "HSE06": 2.81, "DD-PBE0": 1.85}, "r²SCAN_lowest_sites": {"cell 1": {"from_its_crystal_eV": 6.09, "the_same_in_VASP_6.6.1_eV": 6.14, "charge_correction_in_that_eV": 3.05, "film's_bonds_changed": "none", "neighbours_Å": "O 2.17, O 2.25, O 2.37", "guest's_Bader_charge_e": 1.61, "cell's_moment_μB": 1.0, "atoms_within_3.6_Å_of_the_guest_xyz": "O 1.19 -1.80 0.23; O 0.31 1.10 -1.94; O -1.01 -1.53 -1.50; O -1.92 -2.20 0.82; O -0.92 2.45 1.66; Si -1.58 -2.84 -0.61; O 1.47 1.84 2.38; P 1.08 -3.30 0.25; Si -0.35 -1.75 -3.02; P -0.14 2.25 -2.80"}, "cell 2": {"from_its_crystal_eV": 6.69, "charge_correction_in_that_eV": 3.6, "film's_bonds_changed": "none", "neighbours_Å": "O 2.07, O 2.08, O 2.14", "guest's_Bader_charge_e": 1.99, "cell's_moment_μB": 1.0, "guest's_Hirshfeld_moment_μB": 0.48, "lowest_empty_level": {"over_the_film's_valence_edge_eV": -2.42, "share_on_the_guest": 0.44}, "atoms_within_3.6_Å_of_the_guest_xyz": "O -0.42 -0.74 -1.89; O -0.16 1.95 -0.72; O -2.01 -0.43 0.59; O 0.60 -1.04 2.55; O -0.95 -2.75 0.37; O -0.56 1.23 2.69; O 1.51 1.35 -2.41; Si -2.44 -2.08 0.31; P 0.58 2.49 -1.96; P 0.22 -1.57 -3.00; Si -3.29 0.73 0.82; Si -0.47 -0.19 3.47"}}}}, "doubts": ["Some of these results are doubtful; see the notes after them."], "notes_on_the_results": {"doubts": ["No lower charge than the stablest was tried.", "At charge +3 in cell 1, in r²SCAN, r²SCAN+rVV10, PBEsol, HSE06 and DD-PBE0, a hole lies in the film, or in a new bond between its anions."]}, "run_times": ["relaxations with a learned potential, and not DFT, 16 runs (114 atoms): 4 to 29 s each on one shared H100.", "relaxations at each charge, in r²SCAN at the searches' cutoff, in our DFT code, 2 runs (114 atoms): 141 to 198 s each on one H100.", "single points in r²SCAN, then r²SCAN+rVV10, then PBEsol, with the search for lower states, in our DFT code, 10 runs (113 to 114 atoms): 68 to 371 s each on 8 vCPUs (AMD EPYC, AMD EPYC 9755, Intel Xeon).", "single points in HSE06, then DD-PBE0, with the search for lower states, in our DFT code, 2 runs (113 atoms): 15 to 17 s each on one H200.", "relaxations of the film with the guest taken out, in r²SCAN at the searches' cutoff, in our DFT code, 2 runs (113 atoms): 729 to 759 s each on 4 vCPUs (AMD EPYC 9755).", "single points in HSE06, then DD-PBE0, with the search for lower states, in our DFT code, 8 runs (114 atoms): 17 to 46 s each on one H100.", "relaxations at each charge, in r²SCAN at the searches' cutoff, in our DFT code (114 atoms): 1,276 s on 4 vCPUs (AMD EPYC 9755).", "single points in r²SCAN, with the search for lower states, in our DFT code (113 atoms): 199 s on 8 vCPUs (AMD EPYC 9755).", "the free atom in r²SCAN, in our DFT code (1 atoms): 185 s on 8 vCPUs (AMD EPYC).", "the free atom in r²SCAN+rVV10, in our DFT code (1 atoms): 380 s on 8 vCPUs (AMD EPYC).", "the free atom in PBEsol, in our DFT code (1 atoms): 100 s on 8 vCPUs (AMD EPYC).", "the free atom in HSE06, in our DFT code (1 atoms): 107 s on 8 vCPUs (AMD EPYC).", "the free atom in DD-PBE0, in our DFT code (1 atoms): 122 s on 8 vCPUs (AMD EPYC).", "the guest's own crystal, relaxed in r²SCAN, in our DFT code (4 atoms): 27 s on 8 vCPUs (AMD EPYC).", "the guest's own crystal, relaxed in r²SCAN+rVV10, in our DFT code (4 atoms): 42 s on 8 vCPUs (AMD EPYC).", "the guest's own crystal, relaxed in PBEsol, in our DFT code (4 atoms): 17 s on 8 vCPUs (AMD EPYC)."]}